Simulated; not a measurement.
{"formula": "AgAl3As2Te2", "space_group": "P-4m2", "property": "point defect", "of": {"defect": "O on As's site"}, "method": {"name": "HSE06 supercell at one k-point, with the atoms held where r²SCAN+rVV10 left them after a search in PBEsol, and corrected for its size", "program": "VASP 6.6.1, with our DFT code for the band gap and the permittivities, and pydefect 0.10.1 for the correction"}, "notes": ["Charges from +1 to −1 were calculated, in a supercell of 64 atoms whose images lie 11.7 Å apart. There, at one mean-value k-point, away from Γ, VASP relaxed 13 defect structures with PBEsol, and then, with r²SCAN+rVV10, the best at each charge that the defect held. A relaxation stops, often at its first step in the second functional, once it is predicted to gain under 4 meV more in the first or 8 meV in the second, and that gain is counted. One that runs out of steps may have up to 50 meV left. The size correction (after Kumagai and Oba) uses a static permittivity of 9.8.", "Only the nearest neighbours are listed, so longer bonds may be left out.", "The remaining notes are on the crystal's structure and ground state.", "r²SCAN+rVV10 puts Cu's and Ag's filled d levels too high, so such a compound's gap is typically 0.6 to 1.1 eV too narrow, and can close."], "structure": {"cell": {"a": 4.123, "c": 12.369}, "sites": [["Ag", "1a", 0, 0, 0], ["Al", "1d", 0, 0, 0.5], ["Al", "2f", 0.5, 0.5, 0.2775], ["As", "2g", 0, 0.5, 0.3886], ["Te", "2g", 0, 0.5, 0.8522]], "relaxed_in": "r²SCAN+rVV10", "starting_structure": "a calculated one, made by putting other elements into a structure from the Materials Project or the Crystallography Open Database and relaxing it with the learned potential PET-OMat"}, "values": {"host_band_gap_eV": 1.53, "stable_charges": [1, -1], "transition_levels": [{"charges": "+1/-1", "above_valence_band_eV": 0.5, "below_conduction_band_eV": 1.04}]}, "ground_state": {"method": "r²SCAN+rVV10", "program": "our DFT code", "energy_above_hull_meV_per_atom": 32, "magnetic_order": "none"}, "notes_on_the_results": {"notes": ["VASP then ran HSE06 on three of the defect's structures and on the perfect cell, with the atoms held. Those are the states that were stable in r²SCAN or might become so, and the hybrid hasn't tested any other charge. The valence-band top is the perfect cell's highest level, moved by r²SCAN's step from its k-point to the true top, and the gap of 1.5 eV is HSE06's by our DFT code. These values leave out spin–orbit coupling, which narrows the ground state's gap by 0.03 eV.", "As the Fermi level rises through the gap, the defect's charge goes from +1 to −1. (+1/−1) lies 0.50 eV above the valence-band top and 1.04 eV below the conduction-band bottom. It takes more than one electron at once (negative U), and there the charge 0 lies 0.40 eV higher by a hydrogen-like estimate.", "Counting from the valence-band top, the study from r²SCAN+rVV10's energies, in the same gap, has (+1/−1) at 0.49 eV.", "At a charge of +1, it has 3 Al at 1.88 to 1.93 Å, where As had 4 Al at 2.48 Å (of which 1 Al is now 4.72 Å away), and lies 0.7 Å off the site, and one Al atom has moved 1.6 Å away from the defect's site. At a charge of −1, it has 3 Al at 1.83 to 1.99 Å, where As had 4 Al at 2.48 Å (of which 1 Al is now 3.23 Å away), and lies 0.9 Å off the site, and one Al atom has moved 1.1 Å towards the defect's site."], "on_the_method": {"known_error": "Twenty donors' levels were 0.13 eV from measured ones on average, but the eight deeper than 0.1 eV were 0.3 off and the worst 1.2."}}, "run_times": {"this_property": ["Our DFT code, r²SCAN single point, 2 runs (8 atoms): 10 s (50 k-points) and 10 s (243 k-points) on 4 vCPUs.", "Our DFT code, r²SCAN single point with band energies, 2 runs (8 atoms, 50 k-points): 9 s (bands at 10 k-points) and 12 s (bands at 42 k-points) on 4 vCPUs (AMD EPYC).", "Our DFT code, HSE06 single point with band energies (8 atoms, 147 k-points, bands at 3 k-points): 1.8 min on 16 vCPUs (AMD EPYC).", "Our DFT code, r²SCAN single point with band energies (8 atoms, 147 k-points, bands at 4 k-points): 8 s on 4 vCPUs (AMD EPYC).", "Our DFT code, r²SCAN DFPT Γ-point phonons, permittivity and Born charges with their ground state (8 atoms, 128 k-points, 432-point k-mesh for the density and further k-points of its own for the field's response): 54 s on 16 vCPUs (AMD EPYC).", "pydefect, finite-size charge corrections, 13 runs: 2 to 3 s each on 4 vCPUs (AMD EPYC), summing to 28 s.", "Its runs, timed or not, include those on the perfect crystal, and the semilocal search for the defect's structures."]}}